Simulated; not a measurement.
{"formula": "MgFeGeO4", "space_group": "Imma", "property": "Bader charges", "method": {"name": "r²SCAN+U (U = 2.5 eV on Fe), with Bader's analysis of the density", "program": "our DFT code", "known_error": "In our tests on over 100 crystals, our DFT code's and VASP's mean charges of an element differed by 0.01 e in the median, and by about 0.3 e at most, in perchlorates, where our DFT code's match a calculation with all the electrons."}, "notes": ["A Bader charge is not an oxidation state: in a salt it's usually smaller, and in an alloy it also counts how the atoms share the space.", "Our own script averages the atoms' charges, and gives any maximum of the density on a bond between two like atoms of a non-metal or metalloid to those atoms.", "The remaining notes are on the crystal's structure and ground state.", "In our tests on oxides, the gap in r²SCAN with a U missed measured ones by 0.5 eV on average, and was about as often too wide as too narrow.", "r²SCAN+U can choose the wrong magnetic order, or give one to a crystal that really has none."], "structure": {"cell": {"a": 5.823, "b": 5.966, "c": 8.368}, "sites": [["Mg", "4a", 0, 0, 0], ["Fe", "4c", 0.25, 0.25, 0.25], ["Ge", "4e", 0, 0.25, 0.6248], ["O", "8h", 0, 0.0079, 0.7492], ["O", "8i", 0.2498, 0.25, 0.9971]], "relaxed_in": "r²SCAN+U (U = 2.5 eV on Fe)", "starting_structure": "a calculated one from the Alexandria database"}, "values": {"mean_charges_e": {"Mg": 1.76, "Fe": 1.47, "Ge": 2.44, "O": -1.42}, "mean_basin_volumes_Å3": {"Mg": 4.5, "Fe": 8.9, "Ge": 7.8, "O": 12.9}}, "ground_state": {"method": "r²SCAN+U", "program": "our DFT code", "energy_above_hull_meV_per_atom": 0, "magnetic_order": "antiferromagnetic"}, "run_times": {"this_property": ["Our DFT code, r²SCAN+U single point with Bader charges (28 atoms, 150 k-points, spin-polarised): 42 s on 16 vCPUs (AMD EPYC)."]}}